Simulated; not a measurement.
{"formula": "C12H14BiBr5N2", "space_group": "P2_1", "property": "relaxed structure and formation energy", "method": {"name": "r²SCAN+rVV10", "program": "our DFT code", "known_error": "On molecular and organic crystals with hydrogen in our tests, none with a Hubbard U, it put 14 formation energies 0.1 eV per atom below their measured enthalpies, and made volumes 5% too small, on average. Its competing phases and elements may have used any of our builds. Put on one zero, their energies agreed within 0.13 meV per atom in nine of ten, but about one magnetic run in fifty ended in another state."}, "notes": ["The values with spin–orbit coupling rest on a further run, with no atom moved. All the others leave it out. In our tests on six compounds, our DFT code and VASP differed by 0.01 eV per atom on average in the coupling's effect on the formation energy.", "The hull is built from a list of measured and predicted phases of these elements, in the same method. Most of those were relaxed by a learned potential and then loosely by DFT, which in a few left the potential's cell as it was.", "Without spin–orbit coupling, which lowers free atoms of Tl, Pb, Bi and Po, the cohesive energy is too high.", "The formation energy leaves out zero-point energy, which matters with so much hydrogen.", "An organic compound can lie far above the hull and still keep, since its bonds change only over high barriers.", "The groups are judged by their atoms' distances, and leave out bonds to metals.", "A label such as N1 counts that element's sites, in the structure's order.", "Our list of phases has no other structure of this formula, so none was compared.", "Without spin–orbit coupling, the gap in r²SCAN+rVV10 of a compound of Pb, Bi or Po can be far wider than the real one, as it is in PbTe and Bi₂Te₃.", "With spin–orbit coupling a gap in r²SCAN+rVV10 is usually too narrow, so it needn't be nearer the real one than the gap without."], "structure": {"cell": {"a": 5.815, "b": 16.371, "c": 10.116, "beta": 101.72}, "sites": [["N", "2a", 0.0202, 0.0041, 0.3555], ["N", "2a", 0.0212, 0.0951, 0.8471], ["H", "2a", -0.0164, 0.4715, 0.2052], ["H", "2a", 0.1087, 0.4942, 0.0635], ["H", "2a", 0.206, 0.1021, 0.4583], ["H", "2a", 0.104, 0.6016, 0.5448], ["H", "2a", 0.0018, 0.1286, 0.3086], ["H", "2a", 0.2045, 0.9969, 0.9503], ["H", "2a", 0.1837, 0.4714, 0.5069], ["H", "2a", 0.2488, 0.6191, 0.0525], ["H", "2a", 0.2774, 0.7639, 0.1161], ["H", "2a", 0.1987, 0.3266, 0.569], ["H", "2a", 0.2257, 0.886, 0.1387], ["H", "2a", 0.231, 0.0288, 0.2186], ["H", "2a", 0.2975, 0.2237, 0.6784], ["H", "2a", 0.2979, 0.0793, 0.7497], ["Bi", "2a", 0.4958, 0.2995, 0.2444], ["C", "2a", 0.009, 0.8426, 0.2759], ["C", "2a", 0.0048, 0.2574, 0.7712], ["C", "2a", 0.0337, 0.0086, 0.8855], ["C", "2a", 0.0316, 0.0899, 0.3979], ["C", "2a", 0.1344, 0.6454, 0.1134], ["C", "2a", 0.0956, 0.449, 0.5843], ["C", "2a", 0.1461, 0.7266, 0.1495], ["C", "2a", 0.1035, 0.3681, 0.6218], ["C", "2a", 0.1337, 0.9011, 0.2183], ["C", "2a", 0.1375, 0.9809, 0.2599], ["C", "2a", 0.1706, 0.204, 0.7367], ["C", "2a", 0.1756, 0.1237, 0.7755], ["Br", "2a", 0.0034, 0.2977, 0.2357], ["Br", "2a", 0.4263, 0.7228, 0.4993], ["Br", "2a", 0.4251, 0.3791, 0.9902], ["Br", "2a", 0.4722, 0.9574, 0.6313], ["Br", "2a", 0.4706, 0.1417, 0.1224]], "relaxed_in": "r²SCAN+rVV10", "before_relaxation": {"source": "a measured one from the Crystallography Open Database", "space_group": "P2_1", "cell": {"a": 5.845, "b": 16.248, "c": 10.318, "beta": 101.12}, "sites": [["N", "2a", 0.016, 0, 0.3636], ["N", "2a", 0.025, 0.0943, 0.8648], ["H", "2a", 0.0368, 0.4751, 0.1645], ["H", "2a", 0.0734, 0.5056, 0.0258], ["H", "2a", 0.1053, 0.0886, 0.5033], ["H", "2a", 0.1142, 0.6125, 0.6031], ["H", "2a", 0.1352, 0.1174, 0.3625], ["H", "2a", 0.1795, 0.9934, 0.9474], ["H", "2a", 0.2117, 0.4623, 0.5353], ["H", "2a", 0.2161, 0.6299, 0.0386], ["H", "2a", 0.2258, 0.7684, 0.1046], ["H", "2a", 0.2355, 0.3307, 0.6103], ["H", "2a", 0.2453, 0.8811, 0.1774], ["H", "2a", 0.2525, 0.0162, 0.252], ["H", "2a", 0.2554, 0.2088, 0.6829], ["H", "2a", 0.2626, 0.0824, 0.7615], ["Bi", "2a", 0.49, 0.3005, 0.2497], ["C", "2a", 0.006, 0.8454, 0.277], ["C", "2a", 0.009, 0.2603, 0.7726], ["C", "2a", 0.023, 0.01, 0.9092], ["C", "2a", 0.037, 0.0875, 0.4108], ["C", "2a", 0.119, 0.6475, 0.0948], ["C", "2a", 0.121, 0.446, 0.5956], ["C", "2a", 0.128, 0.7318, 0.137], ["C", "2a", 0.134, 0.3681, 0.6379], ["C", "2a", 0.15, 0.8978, 0.235], ["C", "2a", 0.154, 0.9778, 0.2797], ["C", "2a", 0.156, 0.1962, 0.7402], ["C", "2a", 0.159, 0.1197, 0.7867], ["Br", "2a", 0.0237, 0.2978, 0.2406], ["Br", "2a", 0.4323, 0.7255, 0.4973], ["Br", "2a", 0.4337, 0.3729, 0.9973], ["Br", "2a", 0.4762, 0.9592, 0.6372], ["Br", "2a", 0.4787, 0.1384, 0.1375]]}}, "values": {"formation_energy_eV_per_atom": -0.201, "energy_above_hull_meV_per_atom": 163, "cohesive_energy_eV_per_atom": 4.46, "band_gap_eV": 1.74, "gap_is_direct": true, "least_direct_gap_eV": 1.74, "density_g_per_cm3": 2.8, "volume_Å3_per_atom": 13.87, "magnetic_order": "none", "formation_energy_with_spin_orbit_eV_per_atom": -0.19, "band_gap_with_spin_orbit_eV": 1.53, "least_direct_gap_with_spin_orbit_eV": 1.53, "covalent_groups_of_non_metals_per_formula_unit": {"C12H14N2": 1}, "dimensions_of_bonding": 1, "is_polar": true, "nearest_neighbours_Å": {"H–C": 1.08, "N–C": 1.34, "C–C": 1.37, "H–Br": 2.62, "Bi–Br": 2.83}, "neighbours": {"N1 and N2": "3 C at 1.34 to 1.47 Å", "H1, H2, H3, H4, H5, H6, H7, H8, H9, H10, H11, H12, H13 and H14": "1 C at 1.08 to 1.09 Å", "Bi": "6 Br at 2.83 to 2.97 Å [BiBr₆ octahedron, angles 87 to 93°]", "C1 and C2": "3 C at 1.40 to 1.47 Å", "C3 and C4": "3 H at 1.09 Å and 1 N at 1.47 Å", "C5, C6, C10 and C12": "1 H at 1.08 to 1.09 Å, 1 N at 1.34 to 1.35 Å and 1 C at 1.37 to 1.38 Å (N–C–C 121°)", "C7, C8, C9 and C11": "1 H at 1.08 Å and 2 C at 1.37 to 1.40 Å (C–C–C 120°)", "Br1": "2 Bi at 2.85 and 2.97 Å (176° apart)", "Br2 and Br3": "1 H at 2.63 to 2.64 Å (bonded to another atom) and 1 Bi at 2.83 to 2.84 Å", "Br4 and Br5": "2 H at 2.62 to 2.67 Å (bonded to other atoms) and 1 Bi at 2.85 to 2.86 Å"}, "lowest_mixture_of_other_formulas": [{"formula": "NH4Br", "space_group": "P-43m", "share_of_atoms": 0.353, "formation_energy_eV_per_atom": -0.6, "structure_is_from": "the Materials Project"}, {"formula": "C", "share_of_atoms": 0.309}, {"formula": "CH4", "space_group": "I-43m", "share_of_atoms": 0.221, "formation_energy_eV_per_atom": -0.258, "structure_is_from": "the Materials Project"}, {"formula": "BiBr3", "space_group": "C2/m", "share_of_atoms": 0.118, "formation_energy_eV_per_atom": -0.814, "structure_is_from": "the Materials Project"}], "energy_above_that_mixture_meV_per_atom": 163}, "measured": ["Measured at an unlisted temperature: a = 5.845 Å, b = 16.248 Å, c = 10.318 Å and β = 101.12° (Bi et al., Chemistry of Materials, 2009; COD 4001051). The relaxed volume is 1.9% smaller. In the measured cell, the relaxed fractional coordinates put every atom but H within 0.27 Å of its measured place, and every H within 0.89 Å. A measured place of H is often rough, above all where it was found with X-rays, which hardly see H and put it too near the atom that it is bonded to. One C atom's 3 nearest C in the measured crystal lie at a mean of 1.39 Å, and in the relaxed one the same atoms lie at a mean of 1.42 Å. Either the calculation or the measurement may be at fault, since published coordinates are often much less sure than the cell.", "Measured: volume 14.14 Å³/atom (293 K, diffraction)."], "notes_on_the_results": {"notes": ["DFT reaches this structure both by itself and after a learned potential has taken the relaxation's first steps. No distortion of lower symmetry was looked for, except any that an order of spins or orbitals brings, so the crystal may be unstable against one.", "Through its 6 Br, Bi shares corners with 2 Bi (Bi–Br–Bi 176°). That count leaves out N and C.", "The strongest bonds, judged by their lengths, form chains and separate C₁₂H₁₄N₂ groups, and the shortest contact between those is H–H at 2.62 Å. That joins two of one kind of part, and not parts of different kinds. Between atoms other than H it is C–Br at 3.35 Å.", "The formation energy is relative to N₂ molecules, H₂ molecules, rhombohedral Bi, graphite and solid Br₂.", "No moments survive from a start with parallel spins.", "The band gap is direct, at the zone-boundary point k = (0.5, 0, 0). Here k is in the reciprocal axes of the conventional cell."]}, "run_times": {"relaxation_and_ground_state": ["The learned potential PET-MAD, first guess at the structure, which DFT may not use (68 atoms): 59 s on 4 vCPUs (AMD EPYC).", "Our DFT code, r²SCAN+rVV10 single point, 3 runs (68 atoms): from 15 s (8 k-points) to 32 s (12 k-points, spin-polarised) on 16 vCPUs (AMD EPYC), summing to 72 s.", "Our DFT code, r²SCAN+rVV10 relaxation, 5 runs (68 atoms): from 19 s (12 k-points, 2 steps) to 1.8 min (12 k-points, 19 steps) on 16 vCPUs (AMD EPYC), summing to 4.7 min.", "Our DFT code, r²SCAN+rVV10 single point with band energies, 3 runs (68 atoms, 12 k-points): from 21 s (bands at 10 k-points) to 44 s (bands at 35 k-points) on 16 vCPUs (AMD EPYC), summing to 93 s.", "Our DFT code, r²SCAN+rVV10+SOC single point with band energies, 2 runs (68 atoms, 8 k-points): 60 s (bands at 12 k-points) and 64 s (with a search for the band edges over many further k-points) on 16 vCPUs (AMD EPYC).", "Together these used 2.6 vCPU-hours."]}}